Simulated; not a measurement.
{"series": "A free film of a compound in the phase polar orthorhombic (Pca2₁) with (100) faces, 6 layers of cations thick, in a 1×2 cell, at its crystal's own lattice, bare, doped with 1 × (2 Gd for the host's cation and 1 O vacancy) in the cell", "what_changes": "the compound", "about": "These values are gathered from the members' own records, and the series may have further members that aren't given here. A pair of members is compared in the methods that have both. The methods disagree on it if two put it in opposite orders, each by more than any stated margin, and it's otherwise too close to tell if one is within that margin. Signs are counted likewise. A percentage is null where the mean size is within the margin. Agreement between methods doesn't show that they're right.", "quantities": [{"quantity": "the segregation energy from the middle to the top layer, in eV for each atom of the first-named dopant", "methods_and_checks": ["Single points, in VASP unless another code is named, on r²SCAN+rVV10 structures that the learned potential PET-MAD searched, at 0 K with static nuclei. One-shot HSE06 is HSE06's energy and levels on r²SCAN+rVV10's orbitals, without self-consistency. Each member is in the lowest form that was found to keep its phase and its dopants' depth, and their sites in those needn't be alike. r²SCAN+rVV10's segregation energies, against 4 estimated from annealed surfaces (Y in ZrO2 and Al2O3, Ca in MgO and Mg in Al2O3): 143% off on average (our mark is 50%), and 3 are too large in size; 4 of 4 have the right sign. This missed our marks. Their trends across dopants, and the solution energies, are unchecked. A search with twice the effort, from another seed, found a lower form, by over 0.05 eV a cell, in 3 of 35 of the dopants' depths that keep their phase. The largest gain was 1.05 eV a cell, or 70% of their mean solution energy."], "members": [{"member": "HfO2", "note": "Its record lists doubts. With the dopants in the middle, the bonds of a face's layer change by 0.32 Å, though the film passes our mark, so the values that count from it include that rearrangement.", "r²SCAN+rVV10": -0.782, "r²SCAN": -0.709, "PBEsol": -0.678, "LDA": -0.735, "one-shot HSE06": -0.622}, {"member": "ZrO2", "note": "Its record lists doubts. With the dopants in the middle, the bonds of a face's layer change by 0.34 Å, though the film passes our mark, so the values that count from it include that rearrangement.", "r²SCAN+rVV10": -0.524, "r²SCAN": -0.474, "PBEsol": -0.464, "LDA": -0.511, "one-shot HSE06": -0.426}, {"member": "Hf0.5Zr0.5O2", "note": "Its record lists doubts. With the dopants in the middle, the bonds of a face's layer change by 0.36 Å, though the film passes our mark, so the values that count from it include that rearrangement.", "r²SCAN+rVV10": -0.608, "r²SCAN": -0.536, "PBEsol": -0.526, "LDA": -0.61, "one-shot HSE06": -0.486}], "agreement": {"margin": 0.03, "all methods": {"on_each_member's_sign": {"agree": 3, "disagree": 0}, "on_each_pair's_order": {"agree": 3, "disagree": 0}}, "r²SCAN against r²SCAN+rVV10": {"on_each_member's_sign": {"agree": 3, "disagree": 0}, "on_each_pair's_order": {"agree": 3, "disagree": 0}, "mean_difference": 0.065, "mean_absolute_difference_as_percent_of_the_mean_size": 10.2, "mean_absolute_difference_in_changes_between_members_as_percent_of_their_mean_size": 8.9}, "PBEsol against r²SCAN+rVV10": {"on_each_member's_sign": {"agree": 3, "disagree": 0}, "on_each_pair's_order": {"agree": 3, "disagree": 0}, "mean_difference": 0.082, "mean_absolute_difference_as_percent_of_the_mean_size": 12.9, "mean_absolute_difference_in_changes_between_members_as_percent_of_their_mean_size": 17.1}, "LDA against r²SCAN+rVV10": {"on_each_member's_sign": {"agree": 3, "disagree": 0}, "on_each_pair's_order": {"agree": 3, "disagree": 0}, "mean_difference": 0.0193, "mean_absolute_difference_as_percent_of_the_mean_size": 3.2, "mean_absolute_difference_in_changes_between_members_as_percent_of_their_mean_size": 19.0}, "one-shot HSE06 against r²SCAN+rVV10": {"on_each_member's_sign": {"agree": 3, "disagree": 0}, "on_each_pair's_order": {"agree": 3, "disagree": 0}, "mean_difference": 0.127, "mean_absolute_difference_as_percent_of_the_mean_size": 19.9, "mean_absolute_difference_in_changes_between_members_as_percent_of_their_mean_size": 24.0}}}, {"quantity": "the segregation energy from the middle to the second layer, in eV for each atom of the first-named dopant", "methods_and_checks": ["Single points, in VASP unless another code is named, on r²SCAN+rVV10 structures that the learned potential PET-MAD searched, at 0 K with static nuclei. One-shot HSE06 is HSE06's energy and levels on r²SCAN+rVV10's orbitals, without self-consistency. Each member is in the lowest form that was found to keep its phase and its dopants' depth, and their sites in those needn't be alike. r²SCAN+rVV10's segregation energies, against 4 estimated from annealed surfaces (Y in ZrO2 and Al2O3, Ca in MgO and Mg in Al2O3): 143% off on average (our mark is 50%), and 3 are too large in size; 4 of 4 have the right sign. This missed our marks. Their trends across dopants, and the solution energies, are unchecked. A search with twice the effort, from another seed, found a lower form, by over 0.05 eV a cell, in 3 of 35 of the dopants' depths that keep their phase. The largest gain was 1.05 eV a cell, or 70% of their mean solution energy."], "members": [{"member": "HfO2", "note": "Its record lists doubts. With the dopants in the middle, the bonds of a face's layer change by 0.32 Å, though the film passes our mark, so the values that count from it include that rearrangement.", "r²SCAN+rVV10": -0.737, "r²SCAN": -0.742, "PBEsol": -0.747, "LDA": -0.746, "one-shot HSE06": -0.757}, {"member": "ZrO2", "note": "Its record lists doubts. With the dopants in the middle, the bonds of a face's layer change by 0.34 Å, though the film passes our mark, so the values that count from it include that rearrangement.", "r²SCAN+rVV10": -0.564, "r²SCAN": -0.577, "PBEsol": -0.622, "LDA": -0.605, "one-shot HSE06": -0.624}, {"member": "Hf0.5Zr0.5O2", "note": "Its record lists doubts. With the dopants in the middle, the bonds of a face's layer change by 0.36 Å, though the film passes our mark, so the values that count from it include that rearrangement.", "r²SCAN+rVV10": -0.54, "r²SCAN": -0.547, "PBEsol": -0.592, "LDA": -0.566, "one-shot HSE06": -0.586}], "agreement": {"margin": 0.03, "all methods": {"on_each_member's_sign": {"agree": 3, "disagree": 0}, "on_each_pair's_order": {"agree": 2, "disagree": 0, "too_close_to_tell": 1}}, "r²SCAN against r²SCAN+rVV10": {"on_each_member's_sign": {"agree": 3, "disagree": 0}, "on_each_pair's_order": {"agree": 2, "disagree": 0, "too_close_to_tell": 1}, "mean_difference": -0.00833, "mean_absolute_difference_as_percent_of_the_mean_size": 1.4, "mean_absolute_difference_in_changes_between_members_as_percent_of_their_mean_size": 4.1}, "PBEsol against r²SCAN+rVV10": {"on_each_member's_sign": {"agree": 3, "disagree": 0}, "on_each_pair's_order": {"agree": 2, "disagree": 0, "too_close_to_tell": 1}, "mean_difference": -0.04, "mean_absolute_difference_as_percent_of_the_mean_size": 6.5, "mean_absolute_difference_in_changes_between_members_as_percent_of_their_mean_size": 24.4}, "LDA against r²SCAN+rVV10": {"on_each_member's_sign": {"agree": 3, "disagree": 0}, "on_each_pair's_order": {"agree": 2, "disagree": 0, "too_close_to_tell": 1}, "mean_difference": -0.0253, "mean_absolute_difference_as_percent_of_the_mean_size": 4.1, "mean_absolute_difference_in_changes_between_members_as_percent_of_their_mean_size": 16.2}, "one-shot HSE06 against r²SCAN+rVV10": {"on_each_member's_sign": {"agree": 3, "disagree": 0}, "on_each_pair's_order": {"agree": 2, "disagree": 0, "too_close_to_tell": 1}, "mean_difference": -0.042, "mean_absolute_difference_as_percent_of_the_mean_size": 6.8, "mean_absolute_difference_in_changes_between_members_as_percent_of_their_mean_size": 20.3}}}, {"quantity": "the segregation energy from the second to the top layer, in eV for each atom of the first-named dopant", "methods_and_checks": ["Single points, in VASP unless another code is named, on r²SCAN+rVV10 structures that the learned potential PET-MAD searched, at 0 K with static nuclei. One-shot HSE06 is HSE06's energy and levels on r²SCAN+rVV10's orbitals, without self-consistency. Each member is in the lowest form that was found to keep its phase and its dopants' depth, and their sites in those needn't be alike. r²SCAN+rVV10's segregation energies, against 4 estimated from annealed surfaces (Y in ZrO2 and Al2O3, Ca in MgO and Mg in Al2O3): 143% off on average (our mark is 50%), and 3 are too large in size; 4 of 4 have the right sign. This missed our marks. Their trends across dopants, and the solution energies, are unchecked. A search with twice the effort, from another seed, found a lower form, by over 0.05 eV a cell, in 3 of 35 of the dopants' depths that keep their phase. The largest gain was 1.05 eV a cell, or 70% of their mean solution energy."], "members": [{"member": "HfO2", "note": "Its record lists doubts. With the dopants in the middle, the bonds of a face's layer change by 0.32 Å, though the film passes our mark, so the values that count from it include that rearrangement.", "r²SCAN+rVV10": -0.045, "r²SCAN": 0.033, "PBEsol": 0.069, "LDA": 0.01, "one-shot HSE06": 0.135}, {"member": "ZrO2", "note": "Its record lists doubts. With the dopants in the middle, the bonds of a face's layer change by 0.34 Å, though the film passes our mark, so the values that count from it include that rearrangement.", "r²SCAN+rVV10": 0.041, "r²SCAN": 0.103, "PBEsol": 0.158, "LDA": 0.093, "one-shot HSE06": 0.199}, {"member": "Hf0.5Zr0.5O2", "note": "Its record lists doubts. With the dopants in the middle, the bonds of a face's layer change by 0.36 Å, though the film passes our mark, so the values that count from it include that rearrangement.", "r²SCAN+rVV10": -0.068, "r²SCAN": 0.011, "PBEsol": 0.066, "LDA": -0.044, "one-shot HSE06": 0.1}], "agreement": {"margin": 0.03, "all methods": {"on_each_member's_sign": {"agree": 1, "disagree": 2}, "on_each_pair's_order": {"agree": 2, "disagree": 0, "too_close_to_tell": 1}}, "r²SCAN against r²SCAN+rVV10": {"on_each_member's_sign": {"agree": 1, "disagree": 1, "too_close_to_tell": 1}, "on_each_pair's_order": {"agree": 2, "disagree": 0, "too_close_to_tell": 1}, "mean_difference": 0.073, "mean_absolute_difference_as_percent_of_the_mean_size": 142.2, "mean_absolute_difference_in_changes_between_members_as_percent_of_their_mean_size": 15.6}, "PBEsol against r²SCAN+rVV10": {"on_each_member's_sign": {"agree": 1, "disagree": 2}, "on_each_pair's_order": {"agree": 2, "disagree": 0, "too_close_to_tell": 1}, "mean_difference": 0.122, "mean_absolute_difference_as_percent_of_the_mean_size": 237.0, "mean_absolute_difference_in_changes_between_members_as_percent_of_their_mean_size": 18.3}, "LDA against r²SCAN+rVV10": {"on_each_member's_sign": {"agree": 2, "disagree": 0, "too_close_to_tell": 1}, "on_each_pair's_order": {"agree": 2, "disagree": 0, "too_close_to_tell": 1}, "mean_difference": 0.0437, "mean_absolute_difference_as_percent_of_the_mean_size": 85.1, "mean_absolute_difference_in_changes_between_members_as_percent_of_their_mean_size": 28.4}, "one-shot HSE06 against r²SCAN+rVV10": {"on_each_member's_sign": {"agree": 1, "disagree": 2}, "on_each_pair's_order": {"agree": 2, "disagree": 0, "too_close_to_tell": 1}, "mean_difference": 0.169, "mean_absolute_difference_as_percent_of_the_mean_size": 328.6, "mean_absolute_difference_in_changes_between_members_as_percent_of_their_mean_size": 20.2}}}, {"quantity": "the solution energy in the middle, against the dopants' and the host's own compounds, in eV for each atom of the first-named dopant", "methods_and_checks": ["Single points, in VASP unless another code is named, on r²SCAN+rVV10 structures that the learned potential PET-MAD searched, at 0 K with static nuclei. One-shot HSE06 is HSE06's energy and levels on r²SCAN+rVV10's orbitals, without self-consistency. Each member is in the lowest form that was found to keep its phase and its dopants' depth, and their sites in those needn't be alike. r²SCAN+rVV10's segregation energies, against 4 estimated from annealed surfaces (Y in ZrO2 and Al2O3, Ca in MgO and Mg in Al2O3): 143% off on average (our mark is 50%), and 3 are too large in size; 4 of 4 have the right sign. This missed our marks. Their trends across dopants, and the solution energies, are unchecked. A search with twice the effort, from another seed, found a lower form, by over 0.05 eV a cell, in 3 of 35 of the dopants' depths that keep their phase. The largest gain was 1.05 eV a cell, or 70% of their mean solution energy."], "members": [{"member": "HfO2", "note": "Its record lists doubts. With the dopants in the middle, the bonds of a face's layer change by 0.32 Å, though the film passes our mark, so the values that count from it include that rearrangement.", "r²SCAN+rVV10": 0.765, "r²SCAN": 0.771, "PBEsol": 0.664, "LDA": 0.584, "one-shot HSE06": 0.723}, {"member": "ZrO2", "note": "Its record lists doubts. With the dopants in the middle, the bonds of a face's layer change by 0.34 Å, though the film passes our mark, so the values that count from it include that rearrangement.", "r²SCAN+rVV10": 0.669, "r²SCAN": 0.682, "PBEsol": 0.555, "LDA": 0.478, "one-shot HSE06": 0.629}, {"member": "Hf0.5Zr0.5O2", "note": "Its record lists doubts. With the dopants in the middle, the bonds of a face's layer change by 0.36 Å, though the film passes our mark, so the values that count from it include that rearrangement.", "r²SCAN+rVV10": 0.64, "r²SCAN": 0.651, "PBEsol": 0.541, "LDA": 0.454, "one-shot HSE06": 0.608}], "agreement": {"margin": 0.03, "all methods": {"on_each_member's_sign": {"agree": 3, "disagree": 0}, "on_each_pair's_order": {"agree": 2, "disagree": 0, "too_close_to_tell": 1}}, "r²SCAN against r²SCAN+rVV10": {"on_each_member's_sign": {"agree": 3, "disagree": 0}, "on_each_pair's_order": {"agree": 2, "disagree": 0, "too_close_to_tell": 1}, "mean_difference": 0.01, "mean_absolute_difference_as_percent_of_the_mean_size": 1.4, "mean_absolute_difference_in_changes_between_members_as_percent_of_their_mean_size": 5.6}, "PBEsol against r²SCAN+rVV10": {"on_each_member's_sign": {"agree": 3, "disagree": 0}, "on_each_pair's_order": {"agree": 2, "disagree": 0, "too_close_to_tell": 1}, "mean_difference": -0.105, "mean_absolute_difference_as_percent_of_the_mean_size": 15.1, "mean_absolute_difference_in_changes_between_members_as_percent_of_their_mean_size": 12.0}, "LDA against r²SCAN+rVV10": {"on_each_member's_sign": {"agree": 3, "disagree": 0}, "on_each_pair's_order": {"agree": 2, "disagree": 0, "too_close_to_tell": 1}, "mean_difference": -0.186, "mean_absolute_difference_as_percent_of_the_mean_size": 26.9, "mean_absolute_difference_in_changes_between_members_as_percent_of_their_mean_size": 8.0}, "one-shot HSE06 against r²SCAN+rVV10": {"on_each_member's_sign": {"agree": 3, "disagree": 0}, "on_each_pair's_order": {"agree": 2, "disagree": 0, "too_close_to_tell": 1}, "mean_difference": -0.038, "mean_absolute_difference_as_percent_of_the_mean_size": 5.5, "mean_absolute_difference_in_changes_between_members_as_percent_of_their_mean_size": 8.0}}}, {"quantity": "the solution energy in the top layer, against the dopants' and the host's own compounds, in eV for each atom of the first-named dopant", "methods_and_checks": ["Single points, in VASP unless another code is named, on r²SCAN+rVV10 structures that the learned potential PET-MAD searched, at 0 K with static nuclei. One-shot HSE06 is HSE06's energy and levels on r²SCAN+rVV10's orbitals, without self-consistency. Each member is in the lowest form that was found to keep its phase and its dopants' depth, and their sites in those needn't be alike. r²SCAN+rVV10's segregation energies, against 4 estimated from annealed surfaces (Y in ZrO2 and Al2O3, Ca in MgO and Mg in Al2O3): 143% off on average (our mark is 50%), and 3 are too large in size; 4 of 4 have the right sign. This missed our marks. Their trends across dopants, and the solution energies, are unchecked. A search with twice the effort, from another seed, found a lower form, by over 0.05 eV a cell, in 3 of 35 of the dopants' depths that keep their phase. The largest gain was 1.05 eV a cell, or 70% of their mean solution energy."], "members": [{"member": "HfO2", "note": "Its record lists doubts. With the dopants in the middle, the bonds of a face's layer change by 0.32 Å, though the film passes our mark, so the values that count from it include that rearrangement.", "r²SCAN+rVV10": -0.018, "r²SCAN": 0.062, "PBEsol": -0.014, "LDA": -0.151, "one-shot HSE06": 0.101}, {"member": "ZrO2", "note": "Its record lists doubts. With the dopants in the middle, the bonds of a face's layer change by 0.34 Å, though the film passes our mark, so the values that count from it include that rearrangement.", "r²SCAN+rVV10": 0.145, "r²SCAN": 0.208, "PBEsol": 0.091, "LDA": -0.034, "one-shot HSE06": 0.204}, {"member": "Hf0.5Zr0.5O2", "note": "Its record lists doubts. With the dopants in the middle, the bonds of a face's layer change by 0.36 Å, though the film passes our mark, so the values that count from it include that rearrangement.", "r²SCAN+rVV10": 0.033, "r²SCAN": 0.115, "PBEsol": 0.016, "LDA": -0.155, "one-shot HSE06": 0.122}], "agreement": {"margin": 0.03, "all methods": {"on_each_member's_sign": {"agree": 0, "disagree": 3}, "on_each_pair's_order": {"agree": 2, "disagree": 0, "too_close_to_tell": 1}}, "r²SCAN against r²SCAN+rVV10": {"on_each_member's_sign": {"agree": 2, "disagree": 0, "too_close_to_tell": 1}, "on_each_pair's_order": {"agree": 3, "disagree": 0}, "mean_difference": 0.075, "mean_absolute_difference_as_percent_of_the_mean_size": 114.8, "mean_absolute_difference_in_changes_between_members_as_percent_of_their_mean_size": 11.7}, "PBEsol against r²SCAN+rVV10": {"on_each_member's_sign": {"agree": 1, "disagree": 0, "too_close_to_tell": 2}, "on_each_pair's_order": {"agree": 2, "disagree": 0, "too_close_to_tell": 1}, "mean_difference": -0.0223, "mean_absolute_difference_as_percent_of_the_mean_size": 38.3, "mean_absolute_difference_in_changes_between_members_as_percent_of_their_mean_size": 35.6}, "LDA against r²SCAN+rVV10": {"on_each_member's_sign": {"agree": 0, "disagree": 2, "too_close_to_tell": 1}, "on_each_pair's_order": {"agree": 2, "disagree": 0, "too_close_to_tell": 1}, "mean_difference": -0.167, "mean_absolute_difference_as_percent_of_the_mean_size": 255.1, "mean_absolute_difference_in_changes_between_members_as_percent_of_their_mean_size": 33.7}, "one-shot HSE06 against r²SCAN+rVV10": {"on_each_member's_sign": {"agree": 2, "disagree": 0, "too_close_to_tell": 1}, "on_each_pair's_order": {"agree": 2, "disagree": 0, "too_close_to_tell": 1}, "mean_difference": 0.089, "mean_absolute_difference_as_percent_of_the_mean_size": 136.2, "mean_absolute_difference_in_changes_between_members_as_percent_of_their_mean_size": 36.8}}}, {"quantity": "the change in the top's vacuum level over the bottom's, with the dopants in the top layer, in eV", "methods_and_checks": ["Single points, in VASP unless another code is named, on r²SCAN+rVV10 structures that the learned potential PET-MAD searched, at 0 K with static nuclei. One-shot HSE06 is HSE06's energy and levels on r²SCAN+rVV10's orbitals, without self-consistency. Each member is in the lowest form that was found to keep its phase and its dopants' depth, and their sites in those needn't be alike. It hasn't been checked against measurements. A search with twice the effort, from another seed, found a lower form, by over 0.05 eV a cell, in 3 of 35 of the dopants' depths that keep their phase. The largest gain was 1.05 eV a cell, or 70% of their mean solution energy. A doped film often has several nearly tied forms, and which is lowest can change the vacuum's step by 1 eV, or as much as its whole size."], "members": [{"member": "HfO2", "note": "Its record lists doubts. With the dopants in the middle, the bonds of a face's layer change by 0.32 Å, though the film passes our mark, so the values that count from it include that rearrangement.", "r²SCAN+rVV10": -1.0, "r²SCAN": -1.01, "PBEsol": -0.96, "LDA": -0.96}, {"member": "ZrO2", "note": "Its record lists doubts. With the dopants in the middle, the bonds of a face's layer change by 0.34 Å, though the film passes our mark, so the values that count from it include that rearrangement.", "r²SCAN+rVV10": -0.78, "r²SCAN": -0.78, "PBEsol": -0.75, "LDA": -0.74}, {"member": "Hf0.5Zr0.5O2", "note": "Its record lists doubts. With the dopants in the middle, the bonds of a face's layer change by 0.36 Å, though the film passes our mark, so the values that count from it include that rearrangement.", "r²SCAN+rVV10": -1.32, "r²SCAN": -1.33, "PBEsol": -1.26, "LDA": -1.25}], "agreement": {"margin": 0.05, "all methods": {"on_each_member's_sign": {"agree": 3, "disagree": 0}, "on_each_pair's_order": {"agree": 3, "disagree": 0}}, "r²SCAN against r²SCAN+rVV10": {"on_each_member's_sign": {"agree": 3, "disagree": 0}, "on_each_pair's_order": {"agree": 3, "disagree": 0}, "mean_difference": -0.00667, "mean_absolute_difference_as_percent_of_the_mean_size": 0.6, "mean_absolute_difference_in_changes_between_members_as_percent_of_their_mean_size": 1.9}, "PBEsol against r²SCAN+rVV10": {"on_each_member's_sign": {"agree": 3, "disagree": 0}, "on_each_pair's_order": {"agree": 3, "disagree": 0}, "mean_difference": 0.0433, "mean_absolute_difference_as_percent_of_the_mean_size": 4.2, "mean_absolute_difference_in_changes_between_members_as_percent_of_their_mean_size": 5.6}, "LDA against r²SCAN+rVV10": {"on_each_member's_sign": {"agree": 3, "disagree": 0}, "on_each_pair's_order": {"agree": 3, "disagree": 0}, "mean_difference": 0.05, "mean_absolute_difference_as_percent_of_the_mean_size": 4.8, "mean_absolute_difference_in_changes_between_members_as_percent_of_their_mean_size": 5.6}}}]}